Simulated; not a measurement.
{"series": "Core levels after adsorption of AlCl3 on monoclinic HfO₂(-111)", "what_changes": "how the surface is ended", "about": "These values are gathered from the members' own records, and the series may have further members that aren't given here. A pair of members is compared in the methods that have both. The methods disagree on it if two put it in opposite orders, each by more than any stated margin, and it's otherwise too close to tell if one is within that margin. Signs are counted likewise. A percentage is null where the mean size is within the margin. Agreement between methods doesn't show that they're right.", "quantities": [{"quantity": "Al 2p3/2 binding energy from the clean face's vacuum level, in eV", "methods_and_checks": ["Plane-wave PAW DFT in VASP 6.6.1, as the difference of total energies with and without a core hole, corrected on a surface for the hole's periodic images. Each functional takes the same structure, which r²SCAN+rVV10 in our DFT code relaxed, mostly from a learned potential's proposal. Each element's binding energies are tied to one measured line, so the functionals' agreement on their size shows little, and it's their changes between members that test them. The runs have a frozen core, and on our test molecules r²SCAN's 2p shifts of Al, Si, P and S were on average 6 to 7% larger than all-electron PySCF's, by up to 0.6 eV, and some metals' were off by as large a share or more. A small shift whose initial- and final-state parts nearly cancel can be off by a larger one. A member with unlike atoms of an element gives the sort that its note names. Unless the quantity names an element, that atom can be of another element from one member to the next, as the one that binds comes first. Outside metals each face has its own zero, its vacuum level, so a change of binding energy between faces includes that of their potentials, and spectra wouldn't show it as it stands. Members can differ in their site and coverage, and their own records have the known errors."], "members": [{"member": "bare monoclinic HfO₂(-111)", "note": "2p3/2 of Al in AlCl3, bonded to 3 Cl, and to O of the surface; its sort is unchecked against measurements", "r²SCAN": 79.94, "HSE06": 79.91, "PBEsol": 79.7}, {"member": "fluorinated monoclinic HfO₂(-111), with 18.3 F per nm²", "note": "2p3/2 of Al in AlCl3, bonded to 3 Cl, and to F of the surface; its sort is unchecked against measurements", "r²SCAN": 82.16, "HSE06": 82.21, "PBEsol": 81.81}, {"member": "hydroxylated monoclinic HfO₂(-111), with 2.3 terminal OH and 2.3 bridging OH per nm²", "note": "2p3/2 of Al in AlCl3, bonded to 3 Cl, and to 2 O of the surface; its sort is unchecked against measurements", "r²SCAN": 79.61, "HSE06": 79.58, "PBEsol": 79.33}], "agreement": {"margin": 0.1, "all methods": {"on_each_member's_sign": {"agree": 3, "disagree": 0}, "on_each_pair's_order": {"agree": 3, "disagree": 0}}, "HSE06 against r²SCAN": {"on_each_member's_sign": {"agree": 3, "disagree": 0}, "on_each_pair's_order": {"agree": 3, "disagree": 0}, "mean_difference": -0.00333, "mean_absolute_difference_as_percent_of_the_mean_size": 0.0, "mean_absolute_difference_in_changes_between_members_as_percent_of_their_mean_size": 3.1}, "PBEsol against r²SCAN": {"on_each_member's_sign": {"agree": 3, "disagree": 0}, "on_each_pair's_order": {"agree": 3, "disagree": 0}, "mean_difference": -0.29, "mean_absolute_difference_as_percent_of_the_mean_size": 0.4, "mean_absolute_difference_in_changes_between_members_as_percent_of_their_mean_size": 4.3}}}, {"quantity": "shift from free AlCl3's Al bonded to 3 Cl, in eV", "methods_and_checks": ["Plane-wave PAW DFT in VASP 6.6.1, as the difference of total energies with and without a core hole, corrected on a surface for the hole's periodic images. Each functional takes the same structure, which r²SCAN+rVV10 in our DFT code relaxed, mostly from a learned potential's proposal. Each element's binding energies are tied to one measured line, so the functionals' agreement on their size shows little, and it's their changes between members that test them. The runs have a frozen core, and on our test molecules r²SCAN's 2p shifts of Al, Si, P and S were on average 6 to 7% larger than all-electron PySCF's, by up to 0.6 eV, and some metals' were off by as large a share or more. A small shift whose initial- and final-state parts nearly cancel can be off by a larger one. A member with unlike atoms of an element gives the sort that its note names. Unless the quantity names an element, that atom can be of another element from one member to the next, as the one that binds comes first. Outside metals each face has its own zero, its vacuum level, so a change of binding energy between faces includes that of their potentials, and spectra wouldn't show it as it stands. Members can differ in their site and coverage, and their own records have the known errors."], "members": [{"member": "bare monoclinic HfO₂(-111)", "note": "2p3/2 of Al in AlCl3, bonded to 3 Cl, and to O of the surface; counted from free AlCl3's Al bonded to 3 Cl; its sort is unchecked against measurements", "r²SCAN": -2.7, "HSE06": -2.73, "PBEsol": -2.7}, {"member": "fluorinated monoclinic HfO₂(-111), with 18.3 F per nm²", "note": "2p3/2 of Al in AlCl3, bonded to 3 Cl, and to F of the surface; counted from free AlCl3's Al bonded to 3 Cl; its sort is unchecked against measurements", "r²SCAN": -0.48, "HSE06": -0.43, "PBEsol": -0.6}, {"member": "hydroxylated monoclinic HfO₂(-111), with 2.3 terminal OH and 2.3 bridging OH per nm²", "note": "2p3/2 of Al in AlCl3, bonded to 3 Cl, and to 2 O of the surface; counted from free AlCl3's Al bonded to 3 Cl; its sort is unchecked against measurements", "r²SCAN": -3.03, "HSE06": -3.06, "PBEsol": -3.08}], "agreement": {"margin": 0.1, "all methods": {"on_each_member's_sign": {"agree": 3, "disagree": 0}, "on_each_pair's_order": {"agree": 3, "disagree": 0}}, "HSE06 against r²SCAN": {"on_each_member's_sign": {"agree": 3, "disagree": 0}, "on_each_pair's_order": {"agree": 3, "disagree": 0}, "mean_difference": -0.00333, "mean_absolute_difference_as_percent_of_the_mean_size": 1.8, "mean_absolute_difference_in_changes_between_members_as_percent_of_their_mean_size": 3.1}, "PBEsol against r²SCAN": {"on_each_member's_sign": {"agree": 3, "disagree": 0}, "on_each_pair's_order": {"agree": 3, "disagree": 0}, "mean_difference": -0.0567, "mean_absolute_difference_as_percent_of_the_mean_size": 2.7, "mean_absolute_difference_in_changes_between_members_as_percent_of_their_mean_size": 4.7}}}, {"quantity": "Cl 2p3/2 binding energy from the clean face's vacuum level, in eV", "methods_and_checks": ["Plane-wave PAW DFT in VASP 6.6.1, as the difference of total energies with and without a core hole, corrected on a surface for the hole's periodic images. Each functional takes the same structure, which r²SCAN+rVV10 in our DFT code relaxed, mostly from a learned potential's proposal. Each element's binding energies are tied to one measured line, so the functionals' agreement on their size shows little, and it's their changes between members that test them. The runs have a frozen core, and on our test molecules r²SCAN's 2p shifts of Al, Si, P and S were on average 6 to 7% larger than all-electron PySCF's, by up to 0.6 eV, and some metals' were off by as large a share or more. A small shift whose initial- and final-state parts nearly cancel can be off by a larger one. A member with unlike atoms of an element gives the sort that its note names. Unless the quantity names an element, that atom can be of another element from one member to the next, as the one that binds comes first. Outside metals each face has its own zero, its vacuum level, so a change of binding energy between faces includes that of their potentials, and spectra wouldn't show it as it stands. Members can differ in their site and coverage, and their own records have the known errors."], "members": [{"member": "bare monoclinic HfO₂(-111)", "note": "2p3/2 of Cl in AlCl3, bonded to Al, and to Hf of the surface; its sort is unchecked against measurements", "r²SCAN": 204.55, "HSE06": 204.55, "PBEsol": 204.55}, {"member": "fluorinated monoclinic HfO₂(-111), with 18.3 F per nm²", "note": "2p3/2 of Cl in AlCl3, bonded to Al, and to Hf of the surface; its sort is unchecked against measurements", "r²SCAN": 206.62, "HSE06": 206.72, "PBEsol": 206.51}, {"member": "hydroxylated monoclinic HfO₂(-111), with 2.3 terminal OH and 2.3 bridging OH per nm²", "note": "2p3/2 of Cl in AlCl3, bonded to Al, and to Hf of the surface; its sort is unchecked against measurements", "r²SCAN": 203.82, "HSE06": 203.82, "PBEsol": 203.82}], "agreement": {"margin": 0.1, "all methods": {"on_each_member's_sign": {"agree": 3, "disagree": 0}, "on_each_pair's_order": {"agree": 3, "disagree": 0}}, "HSE06 against r²SCAN": {"on_each_member's_sign": {"agree": 3, "disagree": 0}, "on_each_pair's_order": {"agree": 3, "disagree": 0}, "mean_difference": 0.0333, "mean_absolute_difference_as_percent_of_the_mean_size": 0.0, "mean_absolute_difference_in_changes_between_members_as_percent_of_their_mean_size": 3.6}, "PBEsol against r²SCAN": {"on_each_member's_sign": {"agree": 3, "disagree": 0}, "on_each_pair's_order": {"agree": 3, "disagree": 0}, "mean_difference": -0.0367, "mean_absolute_difference_as_percent_of_the_mean_size": 0.0, "mean_absolute_difference_in_changes_between_members_as_percent_of_their_mean_size": 3.9}}}, {"quantity": "shift from free AlCl3's Cl bonded to Al, in eV", "methods_and_checks": ["Plane-wave PAW DFT in VASP 6.6.1, as the difference of total energies with and without a core hole, corrected on a surface for the hole's periodic images. Each functional takes the same structure, which r²SCAN+rVV10 in our DFT code relaxed, mostly from a learned potential's proposal. Each element's binding energies are tied to one measured line, so the functionals' agreement on their size shows little, and it's their changes between members that test them. The runs have a frozen core, and on our test molecules r²SCAN's 2p shifts of Al, Si, P and S were on average 6 to 7% larger than all-electron PySCF's, by up to 0.6 eV, and some metals' were off by as large a share or more. A small shift whose initial- and final-state parts nearly cancel can be off by a larger one. A member with unlike atoms of an element gives the sort that its note names. Unless the quantity names an element, that atom can be of another element from one member to the next, as the one that binds comes first. Outside metals each face has its own zero, its vacuum level, so a change of binding energy between faces includes that of their potentials, and spectra wouldn't show it as it stands. Members can differ in their site and coverage, and their own records have the known errors."], "members": [{"member": "bare monoclinic HfO₂(-111)", "note": "2p3/2 of Cl in AlCl3, bonded to Al, and to Hf of the surface; counted from free AlCl3's Cl bonded to Al; its sort is unchecked against measurements", "r²SCAN": -1.88, "HSE06": -1.88, "PBEsol": -1.89}, {"member": "fluorinated monoclinic HfO₂(-111), with 18.3 F per nm²", "note": "2p3/2 of Cl in AlCl3, bonded to Al, and to Hf of the surface; counted from free AlCl3's Cl bonded to Al; its sort is unchecked against measurements", "r²SCAN": 0.19, "HSE06": 0.29, "PBEsol": 0.07}, {"member": "hydroxylated monoclinic HfO₂(-111), with 2.3 terminal OH and 2.3 bridging OH per nm²", "note": "2p3/2 of Cl in AlCl3, bonded to Al, and to Hf of the surface; counted from free AlCl3's Cl bonded to Al; its sort is unchecked against measurements", "r²SCAN": -2.61, "HSE06": -2.61, "PBEsol": -2.62}], "agreement": {"margin": 0.1, "all methods": {"on_each_member's_sign": {"agree": 2, "disagree": 0, "too_close_to_tell": 1}, "on_each_pair's_order": {"agree": 3, "disagree": 0}}, "HSE06 against r²SCAN": {"on_each_member's_sign": {"agree": 3, "disagree": 0}, "on_each_pair's_order": {"agree": 3, "disagree": 0}, "mean_difference": 0.0333, "mean_absolute_difference_as_percent_of_the_mean_size": 2.1, "mean_absolute_difference_in_changes_between_members_as_percent_of_their_mean_size": 3.6}, "PBEsol against r²SCAN": {"on_each_member's_sign": {"agree": 2, "disagree": 0, "too_close_to_tell": 1}, "on_each_pair's_order": {"agree": 3, "disagree": 0}, "mean_difference": -0.0467, "mean_absolute_difference_as_percent_of_the_mean_size": 3.0, "mean_absolute_difference_in_changes_between_members_as_percent_of_their_mean_size": 3.9}}}, {"quantity": "shift from the substrate's own line, of a surface atom that the species has changed, in eV", "methods_and_checks": ["Plane-wave PAW DFT in VASP 6.6.1, as the difference of total energies with and without a core hole, corrected on a surface for the hole's periodic images. Each functional takes the same structure, which r²SCAN+rVV10 in our DFT code relaxed, mostly from a learned potential's proposal. Each element's binding energies are tied to one measured line, so the functionals' agreement on their size shows little, and it's their changes between members that test them. The runs have a frozen core, and on our test molecules r²SCAN's 2p shifts of Al, Si, P and S were on average 6 to 7% larger than all-electron PySCF's, by up to 0.6 eV, and some metals' were off by as large a share or more. A small shift whose initial- and final-state parts nearly cancel can be off by a larger one. A member with unlike atoms of an element gives the sort that its note names. Unless the quantity names an element, that atom can be of another element from one member to the next, as the one that binds comes first. Outside metals each face has its own zero, its vacuum level, so a change of binding energy between faces includes that of their potentials, and spectra wouldn't show it as it stands. Members can differ in their site and coverage, and their own records have the known errors."], "members": [{"member": "bare monoclinic HfO₂(-111)", "note": "4f7/2 of surface Hf bonded to 6 O, and to Cl of the species; its sort is unchecked against measurements", "r²SCAN": 0.2, "HSE06": 0.22, "PBEsol": 0.18}, {"member": "fluorinated monoclinic HfO₂(-111), with 18.3 F per nm²", "note": "4f7/2 of surface Hf bonded to 5 F and 2 O, and to Cl of the species; its own record has a doubt; its sort is unchecked against measurements. Its energy was slow to settle, probably as electrons drifted into a level that the hole pulls down, so every functional's value may include some or all of that transfer.", "r²SCAN": 2.09, "HSE06": 2.19, "PBEsol": 1.98}, {"member": "hydroxylated monoclinic HfO₂(-111), with 2.3 terminal OH and 2.3 bridging OH per nm²", "note": "4f7/2 of surface Hf bonded to 6 O, and to Cl of the species; its sort is unchecked against measurements", "r²SCAN": 0.22, "HSE06": 0.24, "PBEsol": 0.2}], "agreement": {"margin": 0.1, "all methods": {"on_each_member's_sign": {"agree": 3, "disagree": 0}, "on_each_pair's_order": {"agree": 2, "disagree": 0, "too_close_to_tell": 1}}, "HSE06 against r²SCAN": {"on_each_member's_sign": {"agree": 3, "disagree": 0}, "on_each_pair's_order": {"agree": 2, "disagree": 0, "too_close_to_tell": 1}, "mean_difference": 0.0467, "mean_absolute_difference_as_percent_of_the_mean_size": 5.6, "mean_absolute_difference_in_changes_between_members_as_percent_of_their_mean_size": 4.2}, "PBEsol against r²SCAN": {"on_each_member's_sign": {"agree": 3, "disagree": 0}, "on_each_pair's_order": {"agree": 2, "disagree": 0, "too_close_to_tell": 1}, "mean_difference": -0.05, "mean_absolute_difference_as_percent_of_the_mean_size": 6.0, "mean_absolute_difference_in_changes_between_members_as_percent_of_their_mean_size": 4.8}}}]}